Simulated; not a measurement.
{"formula": "Sn3SeS2", "space_group": "P-3m1", "property": "lattice thermal conductivity", "of": {"temperature_K": 300}, "method": {"name": "the phonons' Boltzmann equation by relaxation times, with three-phonon and isotope scattering but none by electrons, and wave-like tunnelling between branches, on forces from r²SCAN+rVV10", "program": "The DFT code and phono3py 4.13, with our own scripts for the force constants", "known_error": "In our tests near 300 K, some in PBEsol, crystals that were too anharmonic for this method or had imaginary modes came out at 0.3 to 4 times the measured value."}, "notes": ["Se and S are ordered here on sites with like surroundings, over which a real sample may mix them at random. The conductivity is the ordered model's. Scattering by disorder is left out, so the disordered alloy's may be several times lower, above all where it mixes unlike masses.", "An element's sites are numbered in the order in which the structure lists them.", "The supercells' electrons are smeared by 0.2 eV, which weakens any anomaly that comes from the Fermi surface.", "The values leave out spin–orbit coupling.", "The remaining notes are on the crystal's structure and ground state.", "The ground state's two gaps alone don't show whether spin–orbit coupling has inverted the bands."], "caution": "Some of these results are doubtful; see the notes after them.", "structure": {"cell": {"a": 4.134, "c": 10.132}, "sites": [["Sn", "1a", 0, 0, 0], ["Sn", "2d", "1/3", "2/3", 0.3244], ["Se", "1b", 0, 0, 0.5], ["S", "2d", "1/3", "2/3", 0.8379]], "relaxed_in": "r²SCAN+rVV10", "starting_structure": "a calculated one from the Open Quantum Materials Database"}, "values": {"conductivity_W_per_m_K": null}, "ground_state": {"method": "r²SCAN+rVV10", "program": "dft", "energy_above_hull_meV_per_atom": 77, "magnetic_order": "none"}, "notes_on_the_results": {"notes": ["The conductivity isn't settled, since the fitted force constants give imaginary phonons, among them one of 50i cm⁻¹ at M (in the Brillouin zone of P-3m1), with 45% of its kinetic energy on S, 37% on Sn (24% on Sn2 and 13% on Sn1) and 17% on Se. That may be the fit's error or a real instability.", "With the imaginary modes simply left out, phono3py gives 1.1 W/(m K) at 300 K, as a mean over directions. That is by relaxation times and tunnelling, and without four-phonon scattering. It may be far off, and counts as no value. In our test in DFT, five real crystals with modes of up to 110i cm⁻¹ came out at 0.3 to 1.9 times their measured conductivities.", "In r²SCAN+rVV10 the crystal has no gap, or one of under 0.1 eV. Heat that electrons carry, which is most of a good metal's, is left out, and so is their scattering of phonons. In our test, InAs, InSb and black phosphorus, whose calculated gaps are under 0.1 eV, came within 13% of their measured conductivities. Cu, TiC and θ-TaN came within 15% of the lattice's part in published calculations that have that scattering, but W was 4 times as high. Al was about 2 to 3.5 times as high as published even without it. TiN, HfN, TaC and NbC, which were checked for their high values, were 4 to 9 times as high as published lattice parts.", "Its harmonic spectrum, by frozen waves, leaves it unsettled whether any mode is imaginary. The lowest came out at 71i cm⁻¹ at M. This metal's bands cross so steeply that the k-mesh of its ground state shows a gap. In our test on such a metal, KMo₃Se₃, a strongly imaginary mode vanished with three times the k-points along its chains.", "The remaining notes are on the crystal's structure and ground state.", "The ground state's bands, in r²SCAN+rVV10, touch or overlap only slightly, and that functional can close a real gap."]}, "run_times": {"this_property": ["Drawing of randomly displaced supercells: 1 s on 4 vCPUs (Intel Xeon).", "r²SCAN+rVV10 single point, 128 runs: from 7 s (18 atoms, 48 k-points) to 30 s (30 atoms, 72 k-points) on 16 vCPUs (AMD EPYC), summing to 31 min.", "phono3py, harmonic phonons, after a fit of force constants to given forces (6 atoms, 2,023 q-points): 12 s on 16 vCPUs (AMD EPYC).", "phono3py, phonon Boltzmann transport by relaxation times with three-phonon scattering, after a fit of force constants to given forces (6 atoms, 2,023 q-points): 2.2 min on 16 vCPUs (AMD EPYC).", "Together these used 9.0 vCPU-hours."]}}